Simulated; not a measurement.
{"formula": "NaPtI4", "space_group": "C2/m", "property": "relaxed structure and formation energy", "method": {"name": "r²SCAN+rVV10", "program": "our DFT code", "known_error": "On layered crystals in our tests, it missed measured formation enthalpies by 0.08 eV per atom and volumes by 1.9% on average. Its competing phases and elements may have used any of our builds. Put on one zero, their energies agreed within 0.13 meV per atom in nine of ten, but about one magnetic run in fifty ended in another state."}, "notes": ["The values with spin–orbit coupling rest on a further run, with no atom moved and the spins started along c. All the others leave it out. In our tests on six compounds, our DFT code and VASP differed by 0.01 eV per atom on average in the coupling's effect on the formation energy.", "The hull is built from a list of measured and predicted phases of these elements, in the same method. Most of those were relaxed by a learned potential and then loosely by DFT, which in a few left the potential's cell as it was.", "In our tests the cohesive energies of 22 transition metals missed by 0.4 eV per atom on average, and a compound carries its elements' errors in proportion.", "A label such as I1 counts that element's sites, in the structure's order.", "The formation energy is relative to bcc Na, fcc Pt and solid I₂.", "Our list of phases has no other structure of this formula, so none was compared.", "Its gap is called direct or indirect in the zone of the magnetic cell, which is twice as large as the crystal's primitive cell and folds its bands.", "Without a U, the gap in r²SCAN+rVV10 of a compound with moments on an open d shell can be several times too narrow.", "The magnetic orders were compared without spin–orbit coupling, which is strong on Pt, and can change which is lowest.", "r²SCAN+rVV10 can choose the wrong magnetic order, or give one to a crystal that really has none."], "structure": {"cell": {"a": 13.13, "b": 4.189, "c": 7.609, "beta": 106.83}, "sites": [["Na", "2a", 0, 0, 0], ["Pt", "2d", 0, 0.5, 0.5], ["I", "4i", 0.1233, 0, 0.4208], ["I", "4i", 0.3712, 0, 0.1567]], "relaxed_in": "r²SCAN+rVV10", "before_relaxation": {"source": "a calculated one from the Alexandria database", "space_group": "C2/m", "cell": {"a": 13.142, "b": 4.284, "c": 8.139, "beta": 111.65}, "sites": [["Na", "2a", 0, 0, 0], ["Pt", "2d", 0, 0.5, 0.5], ["I", "4i", 0.1322, 0, 0.4631], ["I", "4i", 0.3813, 0, 0.152]]}}, "values": {"formation_energy_eV_per_atom": -0.528, "energy_above_hull_meV_per_atom": 85, "cohesive_energy_eV_per_atom": 2.71, "band_gap_eV": 0.08, "gap_is_direct": false, "least_direct_gap_eV": 0.3, "density_g_per_cm3": 6.02, "volume_Å3_per_atom": 33.38, "magnetic_order": "antiferromagnetic", "kind_of_order_is_decided_in_this_method": true, "net_moment_μB_per_formula_unit": 0.0, "formation_energy_with_spin_orbit_eV_per_atom": -0.505, "band_gap_with_spin_orbit_eV": 0.07, "dimensions_of_bonding": 2, "is_polar": false, "nearest_neighbours_Å": {"Pt–I": 2.67, "Na–I": 3.14}, "neighbours": {"Na": "6 I at 3.14 Å [NaI₆ octahedron, angles 78 to 102°]", "Pt": "6 I (2 at 2.67 and 4 at 2.82 Å) [PtI₆ octahedron, angles 84 to 96°]", "I1": "2 Pt at 2.82 Å (96° apart) and 1 Na at 3.14 Å", "I2": "1 Pt at 2.67 Å and 2 Na at 3.14 Å"}, "lowest_mixture_of_other_formulas": [{"formula": "PtI3", "space_group": "C2/c", "share_of_atoms": 0.667, "formation_energy_eV_per_atom": -0.183, "structure_is_from": "the Materials Project"}, {"formula": "NaI", "space_group": "Fm-3m", "share_of_atoms": 0.333, "formation_energy_eV_per_atom": -1.472, "structure_is_from": "the Materials Project"}], "energy_above_that_mixture_meV_per_atom": 85}, "notes_on_the_results": {"notes": ["DFT reaches this structure both by itself and after a learned potential has taken the relaxation's first steps. No distortion of lower symmetry was looked for, except any that an order of spins or orbitals brings, so the crystal may be unstable against one.", "Through its 6 I, Na shares edges with 2 Na and 4 Pt. Through its 6 I, Pt shares edges with 4 Na and 2 Pt.", "The strongest bonds, judged by their lengths, form layers, and the shortest contact between those is I–I at 3.82 Å.", "Spin–orbit coupling changes the gap by at most a third, and on average narrows the direct gaps by under a third of the least one, so the bands are taken not to be inverted by it."]}, "run_times": {"relaxation_and_ground_state": ["The learned potential PET-MAD, first guess at the structure, which DFT may not use (6 atoms): 17 s on 4 vCPUs (AMD EPYC).", "Our DFT code, r²SCAN+rVV10 single point, 13 runs (6 atoms): from 9 s (108 k-points, light settings) to 28 s (128 k-points, spin-polarised, light settings) on 4 vCPUs (Intel Xeon), summing to 4.2 min.", "Our DFT code, r²SCAN+rVV10 single point, 9 runs (spin-polarised, light settings): from 7 s to 28 s (both of those: 12 atoms, 60 k-points) on 16 vCPUs, summing to 2.1 min.", "Our DFT code, r²SCAN+rVV10 relaxation, 5 runs (spin-polarised): from 9 s (6 atoms, 80 k-points, 2 steps) to 45 s (6 atoms, 540 k-points, 5 steps) on 16 vCPUs (Intel Xeon), summing to 2.5 min.", "Our DFT code, r²SCAN+rVV10 single point with band energies, 4 runs (12 atoms, spin-polarised): from 11 s (36 k-points, bands at 14 k-points) to 73 s (270 k-points, bands at 125 k-points) on 16 vCPUs, summing to 2.4 min.", "Our DFT code, r²SCAN+rVV10+SOC single point with band energies, 2 runs (12 atoms, 36 k-points): 37 s (with a search for the band edges over many further k-points) and 55 s (bands at 14 k-points) on 16 vCPUs (Intel Xeon).", "Together these used 2.5 vCPU-hours."]}}